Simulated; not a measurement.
{"film": "amorphous In–Ga–Zn oxide (In:Ga:Zn = 4:2:3)", "defect": "one added H", "series": "Added H atoms in amorphous In–Ga–Zn oxide (In:Ga:Zn = 4:2:3), from site to site", "method": "Plane-wave PAW DFT in our DFT code, at the one k-point (¼, ¼, ¼) and at the film's own fixed lattice. r²SCAN found the structures, with the middle of a smooth cutoff at 330 eV in the searches and then at 540 eV. HSE06, DD-PBE0 and HISS are single points at those structures, at 510 eV. DD-PBE0 has 1/ε∞ = 0.267 of exact exchange, by the film's calculated ε∞, and HISS is a double range-separated hybrid. An even number of electrons was relaxed without spin, and then tested for a lower magnetic state in r²SCAN, but in the hybrids only at saddles with a narrow gap. \"HSE06, relaxed\" is no single point, but has each structure converged again in HSE06. At each charge DFT relaxed starting structures about the site, and for a full shell that stayed there a learned potential proposed more. The lowest form at the site was taken, which needn't be the lowest in the cell. Where hops were searched, it then settled, step by step, into any lower minimum that it reaches with its electrons kept, either over less than 0.2 eV or, if that minimum is no hop away, by a way no higher than its lowest hop. Values are for the settled form unless they say otherwise. H was searched throughout one sphere, of radius 3.5 Å about an O, so its forms lie at different places. At +1 it's a hydroxyl. At −1 it was searched as H⁻ on metal, and separately as a hydroxyl beside two electrons that metals trap within 4.2 Å of the H, and a level takes the lower of those in each method unless it says otherwise. That second search mostly began by drawing two metals together as the O between them made way. It had no learned potential, hops or settling, so how fast its form arises is unknown, and charge 0 wasn't started from it. A formation energy has the Fermi level at the conduction edge, counts O from ½O₂ and H from ½H₂ at rest, and has Kumagai and Oba's correction for a charge's images. A level (q/q′) is the Fermi level at which those charges tie. Levels are counted from the same method's conduction edge in the perfect cell, with its atoms at rest, so a negative one is in the gap and a positive one in the band. That edge is at Γ, from a 2×2×2 mesh. Electrons that spread over more than a quarter of the atoms are the band's, and give no value. Atoms' shares and charges, lengths and harmonic wavenumbers are r²SCAN's. A free energy adds the ideal gas and three modes for each atom that comes or goes, and no other change in the film's vibrations or edges. To see whether the glass itself had relaxed, each full shell's form was undone, with any missing O put back in the best of up to 25 holes. A form one hop away wasn't, and may include such a gain. It's the end of one of the lowest few hops, and others may end lower. In, Ga and Zn count as bonded to O within 2.65, 2.35 and 2.5 Å, and to H within 2.45, 2.2 and 2.25. A bond to O is broken or made if it passes that by 0.15 Å on both sides. Coordinates are in Å from the O, the vacant site, the H or the middle of two H.", "film's_making": "The film is modelled by 6 cubic, periodic and stoichiometric cells of 168 atoms, with no surface and no hydrogen of their own. A learned potential cooled each from a melt, at 10 K/ps from 1,900 to 700 K, at no pressure. 2 more of this film's cells were dropped for beginning to crystallise. r²SCAN relaxed the cells to zero pressure, though a cube keeps a shear stress of about 1 GPa, and aged them: it put a vacancy (neutral, and +2) or a proton at each O, or a hydride beside each metal atom, relaxed, undid that and relaxed again, and kept any form that was over 0.04 eV lower with no O–O or metal–metal bond. A wider search can still find lower ones. A sputtered or ALD film isn't made so, and its structure may differ.", "known_errors": "At 34 sites r²SCAN's search was repeated with twice the effort and another seed. Of their 60 forms, 49 kept their energy within 0.05 eV. Seven came out lower, by up to 0.4 eV (about 30% of r²SCAN's gap), and four higher, by up to 0.75. Forms in five compositions were relaxed again in cells eight times as large, in r²SCAN at the lower cutoff and with no new search. Some bare vacancies then gave their electrons to the band, and fell by 0.4 to 1.5 eV (30% of r²SCAN's gap or more), so the small cell can hold forms that a film wouldn't. They were all three neutral ones whose filled level lay within 0.3 eV of the conduction edge, three of 13 from there to 0.7, and seven of nine at +1 within 0.6, but none of 13 deeper forms. With electrons kept at the defect, 39 levels moved by 0.05 eV (root mean square; 4% of that gap), and 81 formation energies by 0.06, but 20 others, in which more than five atoms move over 0.5 Å, by 0.18 (15%). At the same structures, 16 r²SCAN levels differed in VASP by 0.04 eV, and 40 formation energies by 0.07 (root mean squares; 3 and 5% of the gap). From each method's conduction edge, 29 levels lay on average 0.57 eV higher in r²SCAN than in the RPA with G₀W₀'s edge, and 0.40 higher in HSE06 (19 and 14% of G₀W₀'s gap). DD-PBE0's and HISS's differed from the RPA's by 2 and 5% of it (root mean squares), though their gaps are 17% wider. Those tests were made before the hydroxyl was searched at −1. With about twice the starts its energy stayed within 0.05 eV at 17 of 24 sites, fell at six, by up to 0.3 eV (about 25% of r²SCAN's gap), and rose at one, by 0.4. A site then also starts from the whole cell's other minima, which lowered about one in eight, by a median of 0.3 eV and up to 1.2. Others may be missed by as much. In cells eight times as large, 20 forms with two electrons trapped beside one H were relaxed again too. Five of the nine whose filled level lay over r²SCAN's conduction edge or within 0.3 eV of it gave them to the band, but none of 11 deeper ones. With their electrons kept, their levels moved by 0.05 eV (root mean square; 3% of r²SCAN's gap). With the hydroxyl, 13 r²SCAN levels differed in VASP by 0.02 eV (2% of the gap), and 11 lay on average 0.57 eV over the RPA's, HSE06's 0.36 over, DD-PBE0's 0.04 under and HISS's 0.06 over (19, 12, 1 and 2% of G₀W₀'s gap). The correction for images puts its whole charge at the H, which by a model of two point charges lowers its level by about 0.02 eV.", "lab_check": "We found no measured thermodynamic level or formation energy of this defect in an amorphous film, so those and their trends with composition are unchecked. r²SCAN and HSE06 make H a shallow donor in crystalline ZnO, In₂O₃ and β-Ga₂O₃, as H or muonium is observed to be, while DD-PBE0 and HISS put its (+1/−1) level 0.3 eV under β-Ga₂O₃'s conduction edge. In dense amorphous InGaZnO₄ each method makes the lowest H⁺ stabler than the lowest H⁻ up to the conduction edge, in all eight cells, and in HSE06 no neutral atom was stable at any of 58 sites, as measured carriers and muons imply. A hydroxyl beside two trapped electrons, which was searched after that check, is stabler than the cell's lowest H⁺ at the edge in one of them in DD-PBE0 and HISS, and in none in r²SCAN or HSE06. With no bar set, H⁻'s filled level there (at the 50 or so sites where it stood out from the valence band) was on average 27% shallower in HSE06 than a measured state that grows with H but may be OH's, and 3 to 6% deeper in HISS and DD-PBE0. Five of hydrogen's harmonic wavenumbers in crystalline ZnO and In₂O₃ were 5.3% from measured ones in r²SCAN (root mean square, with the stretches' anharmonicity taken out), which just misses our bar of 5%. HSE06's gap of amorphous InGaZnO₄ is 21% under measured ones, and DD-PBE0's and HISS's are 8 to 9% over.", "cell": {"atoms": "In32 Ga16 Zn24 O96", "side_Å": 13.0, "film's_density_g/cm³": 6.04}, "site": "cell 3, site 147, an O that was chosen at random, apart from its cell's others", "cell's_gap_eV": {"r²SCAN": 1.14, "HSE06": 2.24, "DD-PBE0": 3.1, "HISS": 3.12, "HSE06, relaxed": 2.34}, "calculated_static_permittivity_in_the_correction": 13.1, "charges": [{"charge": "+1", "starting_structures": "53, of which 11 went to another place or bonding", "hydrogen_is": "a hydroxyl", "hydrogen": [{"nearest_O_Å": 0.977, "next_O_Å": 1.86, "between_those_O_Å": 2.78, "nearest_O's_metals": "Zn at 1.89 Å (4 O), Zn at 1.93 Å (4 O)", "Bader_charge_e": 0.61}], "from_the_chosen_site_Å": 3.2, "film's_change": {"furthest_move": "In by 1.47 Å", "move_over_0.5_Å": "2 In, 4 O and 2 Zn", "bonds_broken": "2 In–O and 1 Zn–O", "bonds_made": "5 In–O, 1 Ga–O and 3 Zn–O"}, "atoms_within_3.5_Å_xyz": "H 0.00 0.00 0.00; O -0.77 -0.20 -0.57; O 0.87 0.37 1.61; Zn -0.62 -1.98 -1.19; Zn -2.42 0.57 0.07; Zn -0.09 -1.05 2.42; In 0.40 2.35 1.38; O 1.00 2.53 -0.67; O 1.37 -2.23 -1.41; O -1.77 2.00 1.39; O 0.51 -2.74 1.58; O 3.31 0.32 0.12", "H's_wavenumbers_cm⁻¹": [3470, 1091, 708], "formation_energy_eV": {"r²SCAN": -1.12, "HSE06": -0.83, "DD-PBE0": -0.45, "HISS": -0.25, "HSE06, relaxed": -0.78}, "of_which_the_images'_correction_in_r²SCAN_eV": 0.05}, {"charge": "0", "searched_without": "any start from the hydroxyl beside trapped electrons, which with one electron may be a form too, and the lowest", "starting_structures": "2, of which 1 trapped their charge elsewhere in the film and 1 gave electrons to the conduction band", "no_form": "r²SCAN found none here, and the hybrids weren't tried."}, {"charge": "−1", "searched_as": "H⁻ on metal", "starting_structures": "45, of which 8 went to another place or bonding and 6 gave electrons to the conduction band", "hydrogen_is": "H on metal", "hydrogen": [{"nearest_O_Å": 2.646, "its_metals": "In at 1.87 Å (5 O), In at 1.91 Å (5 O)", "Bader_charge_e": -0.43}], "from_the_chosen_site_Å": 2.94, "film's_change": {"furthest_move": "O by 2.07 Å", "move_over_0.5_Å": "2 O and 2 Zn", "bonds_broken": "1 In–O", "bonds_made": "2 In–O and 2 Zn–O"}, "atoms_within_3.5_Å_xyz": "H 0.00 0.00 0.00; In -0.30 1.74 -0.63; In 1.04 -1.13 1.15; O -0.08 0.10 -2.64; O 0.77 0.44 2.62; O -2.13 1.84 0.64; O 2.80 0.51 0.71; O 0.32 2.84 1.19; O 1.85 -2.49 -0.24; O 1.67 2.16 -1.62; O -0.28 -2.38 2.14; O -3.30 -0.97 -0.05; Zn -0.82 -1.61 -2.95; Zn 2.12 2.24 1.64", "H's_wavenumbers_cm⁻¹": [1515, 773, 606], "highest_filled_Kohn–Sham_level_with_over_8%_on_H,_where_near_or_over_the_valence_edge_eV": {"DD-PBE0": -3.15, "HISS": -3.17}, "formation_energy_eV": {"r²SCAN": 0.47, "HSE06": 0.33, "DD-PBE0": -0.06, "HISS": -0.11, "HSE06, relaxed": 0.3}, "of_which_the_images'_correction_in_r²SCAN_eV": 0.1, "to_add_for_a_free_energy_eV": {"for its H, against 0.05 bar of H₂": {"100 °C": 0.29}}}, {"charge": "−1", "searched_as": "a hydroxyl beside two trapped electrons", "starting_structures": "95, of which 45 gave electrons to the conduction band, 9 went to another place or bonding and 3 trapped their charge elsewhere in the film", "hydrogen_is": "a hydroxyl", "hydrogen": [{"nearest_O_Å": 0.981, "next_O_Å": 2.03, "between_those_O_Å": 3.0, "nearest_O's_metals": "In at 2.20 Å (5 O), In at 2.23 Å (6 O), Zn at 2.31 Å (3 O)", "Bader_charge_e": 0.6}], "trapped_electrons": {"of_the_highest_filled_level": "Zn with 3 O has 21% (and gains 0.44 e), In with 5 O has 16% (and gains 0.46 e)", "closest_of_those_metals": "Zn–In at 2.85 Å, against 3.95 in the perfect film"}, "from_the_chosen_site_Å": 2.69, "film's_change": {"furthest_move": "Zn by 0.75 Å", "move_over_0.5_Å": "1 Zn and 1 In"}, "atoms_within_3.5_Å_xyz": "H 0.00 0.00 0.00; O 0.91 0.27 -0.26; O -1.99 -0.40 0.19; Zn 0.86 -0.67 -2.38; In 0.86 2.46 -0.42; In 2.29 -0.65 1.24; O -0.95 2.44 0.80; Ga -2.42 1.38 0.51; O -1.02 -0.05 -2.69; O 0.92 -1.86 2.21; Ga -2.12 -2.07 0.99; O -0.84 -3.26 0.31; O 1.95 0.96 2.67; In -2.89 -0.48 -1.87", "H's_wavenumbers_cm⁻¹": [3463, 994, 838], "trapped_electrons'_Kohn–Sham_level_eV": {"r²SCAN": 0.04, "HSE06": -0.4, "DD-PBE0": -1.14, "HISS": -0.76, "HSE06, relaxed": -0.61}, "formation_energy_eV": {"r²SCAN": 0.35, "HSE06": 0.16, "DD-PBE0": -0.18, "HISS": -0.01, "HSE06, relaxed": 0.11}, "of_which_the_images'_correction_in_r²SCAN_eV": 0.08, "to_add_for_a_free_energy_eV": {"for its H, against 0.05 bar of H₂": {"100 °C": 0.45}}, "relaxed_at_+1,_in_r²SCAN_at_the_lower_cutoff": {"over_the_form_given_at_+1_eV": 0.39, "film's_furthest_atom_from_its_first_place_Å": 0.36}}], "level_(+1/−1)_from_the_conduction_edge_eV": {"r²SCAN": 0.73, "HSE06": 0.49, "DD-PBE0": 0.13, "HISS": 0.07, "HSE06, relaxed": 0.45}, "that_level_with_each_form_at_−1_eV": {"searched as H⁻ on metal": {"r²SCAN": 0.79, "HSE06": 0.58, "DD-PBE0": 0.19, "HISS": 0.07, "HSE06, relaxed": 0.54}, "searched as a hydroxyl beside two trapped electrons": {"r²SCAN": 0.73, "HSE06": 0.49, "DD-PBE0": 0.13, "HISS": 0.12, "HSE06, relaxed": 0.45}}, "stable_charge_at_the_conduction_edge,_before_any_hop": {"r²SCAN": "+1", "HSE06": "+1", "DD-PBE0": "+1", "HISS": "+1", "HSE06, relaxed": "+1"}, "those_methods_agree_on_it": true, "notes": ["At charge +1, the film doesn't go back once the defect is undone, but in r²SCAN stays 0.26 eV over where it began.", "In the first form at −1, the film doesn't go back once the defect is undone, but in r²SCAN stays 0.36 eV over where it began.", "In the second form at −1, in r²SCAN, the highest filled level lies over the conduction edge or within 0.3 eV of it, so in a larger cell the band may take its electrons."], "note_on_the_runs": "A run of rough relaxations has up to four, with the time of all and the steps of the longest.", "run_times": ["rough r²SCAN relaxations of a search, in our DFT code, 32 runs (168 to 169 atoms): 48 to 592 s each on 8 vCPUs (AMD EPYC).", "relaxations with a learned potential, and not DFT, 2 runs (169 atoms): 6 to 9 s each on one shared H100.", "r²SCAN relaxation and single point, in our DFT code, 6 runs (168 to 169 atoms): 205 to 595 s each on 8 vCPUs (AMD EPYC, Intel Xeon).", "single points in HSE06, DD-PBE0, HISS, with the search for lower states, in our DFT code, 3 runs (168 to 169 atoms): 39 to 55 s each on one H200.", "HSE06 relaxation and single point, in our DFT code, 3 runs (168 to 169 atoms): 22 to 27 s each on one H200.", "r²SCAN force constants by finite differences, in our DFT code, 3 runs (169 atoms): 266 to 1,009 s each on 8 vCPUs (AMD EPYC).", "the molecule H₂ in each method, in our DFT code (2 atoms): 179 s on 8 vCPUs (AMD EPYC).", "rough r²SCAN relaxations of a search, in our DFT code, 26 runs (168 to 169 atoms): 99 to 3,314 s each on 4 vCPUs (AMD EPYC, Intel Xeon).", "single points in HSE06, DD-PBE0, HISS, with the search for lower states, in our DFT code (169 atoms): 58 s on one H100.", "HSE06 relaxation and single point, in our DFT code (169 atoms): 25 s on one H100.", "single points in r²SCAN, HSE06, DD-PBE0, HISS, with the search for lower states, in our DFT code (168 atoms): 120 s on one H200.", "single points in HSE06, with the search for lower states, in our DFT code (168 atoms): 36 s on one H200."]}